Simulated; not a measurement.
{"formula": "Sc2ZrCu3", "space_group": "Cmmm", "property": "Bader charges", "method": {"name": "r²SCAN, with Bader's analysis of the density", "program": "our DFT code", "known_error": "In our tests on over 100 crystals, our DFT code's and VASP's mean charges of an element differed by 0.01 e in the median, and by about 0.3 e at most, in perchlorates, where our DFT code's match a calculation with all the electrons."}, "notes": ["Sites are numbered by element in the order of the structure's list, and are given only where an element's atoms differ by 0.05 e or more.", "A Bader charge is not an oxidation state: in a salt it's usually smaller, and in an alloy it also counts how the atoms share the space.", "Our own script averages the atoms' charges, and gives any maximum of the density on a bond between two like atoms of a non-metal or metalloid to those atoms.", "Electrons between the atoms, as in an electride, count as an atom's unless the density has a maximum there."], "caution": "The crystal's structure or ground state is in some doubt; see the notes after the results.", "structure": {"cell": {"a": 4.618, "b": 13.814, "c": 3.216}, "sites": [["Sc", "4i", 0, 0.3323, 0], ["Zr", "2a", 0, 0, 0], ["Cu", "2c", 0.5, 0, 0.5], ["Cu", "4j", 0, 0.1666, 0.5]], "relaxed_in": "r²SCAN", "starting_structure": "a calculated one from the Alexandria database"}, "values": {"mean_charges_e": {"Sc": 1.49, "Zr": 1.28, "Cu": -1.42}, "charges_of_unlike_sites_e": {"Cu1": -1.36, "Cu2": -1.45}, "mean_basin_volumes_Å3": {"Sc": 11.6, "Zr": 15.9, "Cu": 21.2}}, "ground_state": {"method": "r²SCAN", "program": "our DFT code", "energy_above_hull_meV_per_atom": 31, "magnetic_order": "antiferromagnetic"}, "notes_on_the_results": {"notes": ["The remaining notes are on the crystal's structure and ground state.", "Another structure of this formula, one from Alexandria in space group P4/mmm, lies 7 meV per atom below the crystal.", "DFT often gives a metal weak moments that the real one lacks, so this one's may not be real."]}, "run_times": {"this_property": ["Our DFT code, r²SCAN single point with Bader charges (12 atoms, 432 k-points, spin-polarised): 42 s on 16 vCPUs (AMD EPYC)."]}}